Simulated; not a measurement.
{"series": "Ions by the loss of tBu from M(tBu)3, in the gas", "what_changes": "the central atom, M", "about": "These values are gathered from the members' own records, and the series may have further members that aren't given here. A pair of members is compared in the methods that have both. The methods disagree on it if two put it in opposite orders, each by more than any stated margin, and it's otherwise too close to tell if one is within that margin. Signs are counted likewise. A percentage is null where the mean size is within the margin. Agreement between methods doesn't show that they're right.", "quantities": [{"quantity": "the threshold at 0 K of dissociative attachment, with the electron on what is lost, in eV", "methods_and_checks": ["A threshold is the least energy that an electron has to bring for the parts at rest, with no barrier or resonance calculated, and a negative one means that the step gives out energy. Single points in PySCF, in a triple-zeta basis with diffuse functions (quadruple zeta for CCSD(T)), on ωB97X-D3(BJ) structures, with a shared spin–orbit shift and, unless the value is vertical, zero-point energy. A member may never have been made. Each ion has the lowest form that any start reached. Other isomers weren't searched for, and may lie lower. Thresholds of attachment aren't checked against measurements."], "members": [{"member": "e⁻ + Al(tBu)3 → Al(tBu)2 + tBu⁻", "ωB97M-V": 3.05, "PBE0-D3(BJ)": 2.84, "r²SCAN-D4": 2.66, "B2GP-PLYP-D3(BJ)": 2.93}, {"member": "e⁻ + Ga(tBu)3 → Ga(tBu)2 + tBu⁻", "ωB97M-V": 2.7, "PBE0-D3(BJ)": 2.6, "r²SCAN-D4": 2.42, "B2GP-PLYP-D3(BJ)": 2.71}, {"member": "e⁻ + In(tBu)3 → In(tBu)2 + tBu⁻", "ωB97M-V": 2.25, "PBE0-D3(BJ)": 2.13, "r²SCAN-D4": 1.91, "B2GP-PLYP-D3(BJ)": 2.23}], "agreement": {"margin": 0.05, "all methods": {"on_each_member's_sign": {"agree": 3, "disagree": 0}, "on_each_pair's_order": {"agree": 3, "disagree": 0}}, "PBE0-D3(BJ) against ωB97M-V": {"on_each_member's_sign": {"agree": 3, "disagree": 0}, "on_each_pair's_order": {"agree": 3, "disagree": 0}, "mean_difference": -0.143, "mean_absolute_difference_as_percent_of_the_mean_size": 5.4, "mean_absolute_difference_in_changes_between_members_as_percent_of_their_mean_size": 13.7}, "r²SCAN-D4 against ωB97M-V": {"on_each_member's_sign": {"agree": 3, "disagree": 0}, "on_each_pair's_order": {"agree": 3, "disagree": 0}, "mean_difference": -0.337, "mean_absolute_difference_as_percent_of_the_mean_size": 12.6, "mean_absolute_difference_in_changes_between_members_as_percent_of_their_mean_size": 13.7}, "B2GP-PLYP-D3(BJ) against ωB97M-V": {"on_each_member's_sign": {"agree": 3, "disagree": 0}, "on_each_pair's_order": {"agree": 3, "disagree": 0}, "mean_difference": -0.0433, "mean_absolute_difference_as_percent_of_the_mean_size": 1.9, "mean_absolute_difference_in_changes_between_members_as_percent_of_their_mean_size": 16.2}}}, {"quantity": "the threshold at 0 K of dissociative ionisation, in eV", "methods_and_checks": ["A threshold is the least energy that an electron has to bring for the parts at rest, with no barrier or resonance calculated, and a negative one means that the step gives out energy. Single points in PySCF, in a triple-zeta basis with diffuse functions (quadruple zeta for CCSD(T)), on ωB97X-D3(BJ) structures, with a shared spin–orbit shift and, unless the value is vertical, zero-point energy. A member may never have been made. Each ion has the lowest form that any start reached. Other isomers weren't searched for, and may lie lower. The check that follows covers only the members that are marked as within it. On 16 measured thresholds of dissociative ionisation (of halomethanes, three hydrides and three carbonyls), ωB97M-V is off by a mean of 0.25 eV (2.1%), which passes the limit of 3% that was set beforehand, as do its trends."], "members": [{"member": "e⁻ + Al(tBu)3 → Al(tBu)2⁺ + tBu + 2 e⁻", "ωB97M-V": 8.65, "PBE0-D3(BJ)": 8.46, "r²SCAN-D4": 8.38, "B2GP-PLYP-D3(BJ)": 8.58}, {"member": "e⁻ + Ga(tBu)3 → Ga(tBu)2⁺ + tBu + 2 e⁻", "ωB97M-V": 8.12, "PBE0-D3(BJ)": 7.87, "r²SCAN-D4": 7.79, "B2GP-PLYP-D3(BJ)": 8.08}, {"member": "e⁻ + In(tBu)3 → In(tBu)2⁺ + tBu + 2 e⁻", "ωB97M-V": 7.64, "PBE0-D3(BJ)": 7.35, "r²SCAN-D4": 7.22, "B2GP-PLYP-D3(BJ)": 7.52}], "agreement": {"margin": 0.05, "all methods": {"on_each_member's_sign": {"agree": 3, "disagree": 0}, "on_each_pair's_order": {"agree": 3, "disagree": 0}}, "PBE0-D3(BJ) against ωB97M-V": {"on_each_member's_sign": {"agree": 3, "disagree": 0}, "on_each_pair's_order": {"agree": 3, "disagree": 0}, "mean_difference": -0.243, "mean_absolute_difference_as_percent_of_the_mean_size": 3.0, "mean_absolute_difference_in_changes_between_members_as_percent_of_their_mean_size": 9.9}, "r²SCAN-D4 against ωB97M-V": {"on_each_member's_sign": {"agree": 3, "disagree": 0}, "on_each_pair's_order": {"agree": 3, "disagree": 0}, "mean_difference": -0.34, "mean_absolute_difference_as_percent_of_the_mean_size": 4.2, "mean_absolute_difference_in_changes_between_members_as_percent_of_their_mean_size": 14.9}, "B2GP-PLYP-D3(BJ) against ωB97M-V": {"on_each_member's_sign": {"agree": 3, "disagree": 0}, "on_each_pair's_order": {"agree": 3, "disagree": 0}, "mean_difference": -0.0767, "mean_absolute_difference_as_percent_of_the_mean_size": 0.9, "mean_absolute_difference_in_changes_between_members_as_percent_of_their_mean_size": 7.9}}}, {"quantity": "the threshold at 0 K of dissociative attachment, with the electron on what remains, in eV", "methods_and_checks": ["A threshold is the least energy that an electron has to bring for the parts at rest, with no barrier or resonance calculated, and a negative one means that the step gives out energy. Single points in PySCF, in a triple-zeta basis with diffuse functions (quadruple zeta for CCSD(T)), on ωB97X-D3(BJ) structures, with a shared spin–orbit shift and, unless the value is vertical, zero-point energy. A member may never have been made. Each ion has the lowest form that any start reached. Other isomers weren't searched for, and may lie lower. Thresholds of attachment aren't checked against measurements."], "members": [{"member": "e⁻ + Al(tBu)3 → Al(tBu)2⁻ + tBu", "ωB97M-V": 1.76, "PBE0-D3(BJ)": 1.61, "r²SCAN-D4": 1.47, "B2GP-PLYP-D3(BJ)": 1.76}, {"member": "e⁻ + Ga(tBu)3 → Ga(tBu)2⁻ + tBu", "ωB97M-V": 1.37, "PBE0-D3(BJ)": 1.27, "r²SCAN-D4": 1.11, "B2GP-PLYP-D3(BJ)": 1.44}, {"member": "e⁻ + In(tBu)3 → In(tBu)2⁻ + tBu", "ωB97M-V": 0.69, "PBE0-D3(BJ)": 0.55, "r²SCAN-D4": 0.34, "B2GP-PLYP-D3(BJ)": 0.68}], "agreement": {"margin": 0.05, "all methods": {"on_each_member's_sign": {"agree": 3, "disagree": 0}, "on_each_pair's_order": {"agree": 3, "disagree": 0}}, "PBE0-D3(BJ) against ωB97M-V": {"on_each_member's_sign": {"agree": 3, "disagree": 0}, "on_each_pair's_order": {"agree": 3, "disagree": 0}, "mean_difference": -0.13, "mean_absolute_difference_as_percent_of_the_mean_size": 10.2, "mean_absolute_difference_in_changes_between_members_as_percent_of_their_mean_size": 4.7}, "r²SCAN-D4 against ωB97M-V": {"on_each_member's_sign": {"agree": 3, "disagree": 0}, "on_each_pair's_order": {"agree": 3, "disagree": 0}, "mean_difference": -0.3, "mean_absolute_difference_as_percent_of_the_mean_size": 23.6, "mean_absolute_difference_in_changes_between_members_as_percent_of_their_mean_size": 8.4}, "B2GP-PLYP-D3(BJ) against ωB97M-V": {"on_each_member's_sign": {"agree": 3, "disagree": 0}, "on_each_pair's_order": {"agree": 3, "disagree": 0}, "mean_difference": 0.02, "mean_absolute_difference_as_percent_of_the_mean_size": 2.1, "mean_absolute_difference_in_changes_between_members_as_percent_of_their_mean_size": 7.5}}}]}